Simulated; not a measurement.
{"formula": "NiSn", "space_group": "P6_3/mmc", "property": "Bader charges", "method": {"name": "r²SCAN, with Bader's analysis of the density", "program": "our DFT code", "known_error": "In our tests on over 100 crystals, our DFT code's and VASP's mean charges of an element differed by 0.01 e in the median, and by about 0.3 e at most, in perchlorates, where our DFT code's match a calculation with all the electrons."}, "notes": ["A Bader charge is not an oxidation state: in a salt it's usually smaller, and in an alloy it also counts how the atoms share the space.", "Our own script averages the atoms' charges, and gives any maximum of the density on a bond between two like atoms of a non-metal or metalloid to those atoms.", "Electrons between the atoms, as in an electride, count as an atom's unless the density has a maximum there.", "The values leave out spin–orbit coupling."], "structure": {"cell": {"a": 3.948, "c": 5.038}, "sites": [["Ni", "2a", 0, 0, 0], ["Sn", "2c", "1/3", "2/3", 0.25]], "relaxed_in": "r²SCAN", "starting_structure": "a calculated one from the Open Quantum Materials Database"}, "values": {"mean_charges_e": {"Ni": -0.43, "Sn": 0.43}, "mean_basin_volumes_Å3": {"Ni": 14.1, "Sn": 19.9}}, "ground_state": {"method": "r²SCAN", "program": "our DFT code", "energy_above_hull_meV_per_atom": 0, "magnetic_order": "none"}, "run_times": {"this_property": ["Our DFT code, r²SCAN single point with Bader charges (4 atoms, 3,757 k-points): 17 s on 4 vCPUs (AMD EPYC)."]}}